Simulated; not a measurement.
{"formula": "Hf2Au", "space_group": "I4/mmm", "property": "relaxed structure and ground state", "method": {"name": "PBEsol", "program": "VASP 6.6.1", "in_general": "The crystal is relaxed with density functional theory in VASP, a plane-wave PAW code, using PBEsol, a GGA functional, with spin. DFT starts from a learned potential's guess (PET-MAD or PET-OMat) where that lies near the starting structure, and from the starting structure too where the guess goes far. A few collinear magnetic orders are tried wherever a moment survives, and the relaxation keeps the starting symmetry unless such an order lowers it. All this is at 0 K, for perfectly ordered crystals, without zero-point energy, spin–orbit coupling, a Hubbard U or long-range dispersion forces. VASP gives the energies, forces and stresses, and our own optimiser moves the atoms and the cell, with the stress corrected for the finite cutoff."}, "values": {"volume_Å3_per_atom": 19.79, "density_g_per_cm3": 15.5, "formation_energy_eV_per_atom": -0.454, "band_gap_eV": 0.0, "magnetic_order": "none"}, "structure": {"cell": {"a": 3.206, "c": 11.547}, "sites": [["Hf", "4e", 0, 0, 0.3381], ["Au", "2a", 0, 0, 0]], "relaxed_in": "PBEsol", "starting_structure": "a measured one from the Crystallography Open Database", "before_relaxation": {"space_group": "I4/mmm", "cell": {"a": 3.231, "c": 11.606}, "sites": [["Hf", "4e", 0, 0, 0.34], ["Au", "2a", 0, 0, 0]]}}, "measured": ["Measured at an unlisted temperature: a = 3.231 Å and c = 11.606 Å (Transactions of the Metallurgical Society of AIME 224, 195, 1962; COD 1510176). The relaxed volume is 2.0% smaller. In the measured cell, the relaxed fractional coordinates put every atom within 0.03 Å of its measured place."], "notes_on_the_results": {"notes": ["Relaxed Hf₂Au: space group I4/mmm, 3 atoms in the primitive cell, 19.79 Å³ per atom, 15.50 g/cm³", "Neighbours: Hf has 4 Au at 2.94 Å and 9 Hf (4 at 3.05, 4 at 3.21 and 1 at 3.74 Å). Au has 8 Hf at 2.94 Å and 4 Au at 3.21 Å [cuboctahedron].", "Formation energy: −0.454 eV per atom, from hcp Hf (space group P6_3/mmc) and fcc Au (space group Fm-3m).", "Magnetism: no moments. No lower state came from starting with parallel spins.", "Band gap (PBEsol): none, so it is a metal. The density of states at the Fermi level, averaged over about 0.1 eV, is 0.38 per eV per atom."]}, "run_times": {"this_calculation": ["VASP, PBEsol single point, 3 runs (3 atoms, light settings): from 12 s (400 k-points) to 20 s (400 k-points, spin-polarised) on 16 vCPUs, summing to 46 s.", "The learned potential PET-OMat, finite-difference Hessian to precondition DFT's relaxation, 2 runs (3 atoms): 10 to 13 s each on 4 vCPUs (Intel Xeon).", "VASP, PBEsol relaxation, 2 runs (3 atoms, 3 steps): 33 s (400 k-points) and 65 s (1,944 k-points) on 16 vCPUs (AMD EPYC).", "VASP, PBEsol single point with band energies (3 atoms, 800 k-points, bands at 172 k-points): 33 s on 16 vCPUs (AMD EPYC).", "Together these used 49 vCPU-minutes."]}}